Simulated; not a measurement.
{"formula": "NaFe3(SO4)2(OH)6", "space_group": "C2", "property": "altermagnetism and spin splitting", "method": {"name": "r²SCAN+U (U = 2.5 eV on Fe)", "program": "dft", "known_error": "Its classing of a given order agreed with a second analysis for all 137 antiferromagnets in our tests, so it is as sure as the calculated order and structure."}, "notes": ["These values belong to the calculated collinear order, which may well not be the real one, and another order would have others.", "The remaining notes are on the crystal's structure and ground state.", "In our tests on oxides, the gap in r²SCAN with a U missed measured ones by 0.5 eV on average, and was about as often too wide as too narrow.", "r²SCAN+U can choose the wrong magnetic order, or give one to a crystal that really has none."], "caution": "The crystal's structure or ground state is in some doubt; see the notes after the results.", "values": {"is_altermagnet": false, "largest_spin_moment_within_a_sphere_μB": 4.04}, "structure": {"cell": {"a": 11.782, "b": 7.344, "c": 6.936, "beta": 121.2}, "sites": [["Na", "2a", 0, 0, 0], ["Fe", "2b", 0, 0.9812, 0.5], ["Fe", "4c", 0.249, 0.7322, 0.9998], ["H", "4c", 0.012, 0.688, 0.6936], ["H", "4c", 0.0126, 0.2781, 0.6919], ["H", "4c", 0.1931, 0.4824, 0.7183], ["S", "4c", 0.1868, 0.4819, 0.3141], ["O", "4c", 0.069, 0.1704, 0.7434], ["O", "4c", 0.07, 0.7944, 0.7421], ["O", "4c", 0.098, 0.4828, 0.4036], ["O", "4c", 0.1613, 0.3165, 0.1744], ["O", "4c", 0.1615, 0.6471, 0.1742], ["O", "4c", 0.1734, 0.9818, 0.4955], ["O", "4c", 0.2426, 0.4826, 0.8827]], "relaxed_in": "r²SCAN+U (U = 2.5 eV on Fe)", "starting_structure": "a measured one from the Crystallography Open Database"}, "ground_state": {"method": "r²SCAN+U", "program": "dft", "energy_above_hull_meV_per_atom": 0, "magnetic_order": "antiferromagnetic"}, "notes_on_the_results": {"notes": ["In the calculated order, spins are opposed in all of the Fe1–Fe2 pairs at 3.66 Å and in all of the Fe2–Fe2 pairs at 3.67 Å. An element's sites are numbered as they come in the structure. The real crystal's pattern can be another.", "It isn't an altermagnet, since a translation takes one spin's atoms to the other's, which makes the two spins' bands the same at every k-point. None of the orders that were searched is one.", "The remaining notes are on the crystal's structure and ground state.", "The crystal's relaxation began in space group R-3m with 26 atoms in the primitive cell, and didn't keep that symmetry.", "In rougher runs, whose k-points may differ, another magnetic order has nearly the lowest one's energy, and a gap in r²SCAN+U that is about 0.3 eV narrower.", "A non-collinear magnetic order, of which none was calculated, is likely to be lower."]}}